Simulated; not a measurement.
{"material": "amorphous SiO₂/largely crystalline HfO₂ with an oxide layer of 75% Na and 25% Ga", "family": "dipole layers between amorphous silica and largely crystalline hafnia", "design": {"dopant": "Ga", "codopant": "Na", "share": 75}, "added_cations_1e14_per_cm2": {"Ga": 1.81, "Na": 5.44}, "method": "Learned potentials made this structure. NEP89 quenched the two films, and PET-MAD relaxed them, and then, with every mass set to 25 u, melted the middle of the stack at 5000 K, held it at 3200 K for 4.5 ps, cooled it to 1400 K in 9 ps and then to 100 K, and relaxed it. r²SCAN at 500 eV (PAW, Γ point, dipole correction) then relaxed it for up to 12 steps, towards 0.12 eV/Å. Atoms tagged 0 stayed where the potentials put them, and those tagged 2 moved as one body. The undoped stacks' and crystalline oxides' values were calculated beforehand in the DFT code, with the same PAW files. A threshold shift is the vacuum step of a blank, which is the same stack with a layer of HfO₂, less this stack's.", "check_against_measurements": "This method missed its check: for six elements, differences between mean shifts were 0.32 V off, where 0.25 was allowed and predicting no change gives 0.44. That supports a large change's direction, and not its size. The other quantities are unchecked. No measured shift was compared for Ga. No measured shift was compared for Na.", "limits": "There is no silicon channel, gate metal or fixed charge, and the layer was put at the interface by hand. The potentials have no explicit long-range electrostatics. PET-MAD's energies favour large dipoles more than r²SCAN's do, so it probably exaggerates differences between layers. The slab's free faces can set its gap. The melt's height is fixed by an assumed volume for each oxide, which the added thickness mostly repeats.", "note": "This is one small glass. Its step scatters from glass to glass by 0.6 to 1.2 V, depending on the layer, so only the mean of many is a prediction. A state's shares are as the DFT code divides it among the atoms, and another division would give other shares.", "zero_of_the_shifts": "The blank only adds HfO₂ to HfO₂, which should shift nothing, yet its vacuum step lies 0.26 ± 0.05 V from that of the stack with no layer, for an unknown cause. So the zero of these shifts is unsure by about that much, and those from the blank were mostly more negative than the measured ones.", "threshold_shift_of_all_cells_V": {"mean": -1.174, "standard_error": 0.081, "cells": 125, "mean_from_the_stack_with_no_layer": -0.91}, "r2SCAN": {"vacuum_step_hafnia_less_silica_eV": -1.858, "slab_gap_eV": 2.699, "highest_filled_state_shares": {"O": 0.94, "Si": 0.04, "Hf": 0.0, "Na": 0.02, "Ga": 0.0}, "lowest_empty_state_shares": {"O": 0.39, "Si": 0.0, "Hf": 0.61, "Na": 0.0, "Ga": 0.0}, "threshold_shift_V": 0.239, "largest_force_left_eV_per_angstrom": 0.098, "dopants": {"Ga": {"effective_coordination_number": 4.22, "oxygen_bond_angstrom": 1.903, "share_of_its_oxygens_on_Si": 0.56, "share_of_its_oxygens_on_Hf": 0.44}, "Na": {"effective_coordination_number": 3.12, "oxygen_bond_angstrom": 2.369, "share_of_its_oxygens_on_Si": 0.79, "share_of_its_oxygens_on_Hf": 0.47}}, "Si_O_Si_bridges": 39, "oxygens_on_one_Si": 18, "O_O_bonds": 0}, "structure_from_the_learned_potentials": {"cell_angstrom": [10.5, 10.5, 29.0], "elements": "O O O O O O Si Si O Si Si O Si Si O O O Si O O O O O Si O Si O O O O O O Si O O Si Si Si O Si O O O O Si O O O Si O O Si Si Si O Si O O O Si O Si O O O Si O O O Si O O O Hf O Hf O O Hf O O O O O Hf Hf O O O O O O Hf O Hf O O O O Hf O O O O O O Hf Hf Hf Hf O O Hf O O O Hf Hf O O O Hf O O O Hf Hf Hf O Hf O O O Hf Hf O O Hf O O O O O Hf Na Ga Ga O O Na Na O O Na O O Na Na", "tags": "01001011010111000000111110000110010111011001010100001110001000111111111121122112221212221211211211112221111212112222212221212222212112111211211111111111111111", "positions_angstrom": [[6.141, 8.973, 7.729], [0.058, 6.498, 12.45], [9.391, 1.949, 9.488], [10.166, 5.298, 6.682], [1.022, 7.815, 10.334], [6.963, 2.756, 8.841], [8.313, 3.189, 9.623], [0.828, 10.491, 13.21], [1.742, 6.793, 5.91], [4.674, 8.604, 10.758], [8.683, 5.002, 7.289], [6.043, 3.064, 13.248], [6.924, 4.07, 12.289], [1.984, 9.264, 16.952], [5.403, 3.307, 6.883], [3.148, 7.397, 8.087], [1.824, 9.548, 8.412], [3.17, 6.574, 6.683], [3.683, 3.306, 8.861], [4.172, 9.455, 9.478], [6.255, 8.88, 10.951], [4.809, 1.775, 15.298], [9.019, 7.925, 10.751], [1.319, 2.823, 12.611], [4.46, 6.974, 10.668], [0.199, 6.823, 6.433], [8.494, 9.266, 7.005], [4.538, 7.1, 5.954], [6.724, 8.22, 5.433], [4.574, 0.859, 12.917], [2.574, 4.161, 16.348], [7.877, 6.436, 7.067], [0.592, 8.653, 8.999], [2.4, 3.579, 11.736], [10.077, 9.801, 9.482], [9.009, 0.39, 10.031], [10.433, 7.805, 11.554], [4.344, 7.837, 15.291], [7.638, 0.006, 9.243], [7.498, 7.862, 11.314], [0.095, 3.226, 16.411], [3.407, 5.007, 6.934], [8.854, 4.558, 8.862], [1.687, 2.874, 14.227], [5.357, 8.448, 6.372], [7.937, 4.959, 13.175], [4.016, 9.436, 6.714], [7.733, 8.154, 12.875], [8.147, 7.855, 6.223], [7.968, 3.675, 6.603], [6.979, 1.038, 6.895], [7.304, 10.127, 7.716], [3.798, 9.966, 13.322], [5.584, 5.841, 10.285], [4.699, 9.204, 14.419], [4.506, 4.257, 7.85], [0.11, 7.644, 7.835], [5.345, 5.358, 8.763], [8.688, 0.28, 11.593], [3.329, 9.028, 8.162], [9.567, 7.525, 5.455], [6.842, 2.643, 7.231], [7.832, 3.368, 11.143], [7.026, 0.815, 14.083], [3.729, 9.077, 11.973], [5.643, 1.629, 13.919], [5.601, 4.683, 11.449], [2.101, 0.348, 17.311], [7.035, 6.496, 10.557], [1.23, 3.88, 15.424], [0.188, 9.106, 12.534], [1.205, 1.206, 12.203], [10.321, 3.541, 23.565], [5.306, 1.607, 17.216], [10.227, 7.788, 19.716], [10.319, 10.231, 22.04], [5.069, 9.113, 21.752], [6.517, 2.068, 18.95], [5.072, 6.107, 19.386], [5.068, 6.391, 21.553], [5.07, 3.861, 21.743], [6.817, 3.542, 23.562], [3.754, 2.211, 18.291], [8.569, 9.116, 21.747], [5.085, 9.298, 19.406], [6.819, 4.98, 22.033], [10.322, 6.347, 23.505], [10.317, 1.098, 23.516], [1.47, 3.033, 18.94], [1.568, 9.111, 21.748], [8.619, 5.221, 17.826], [3.766, 7.67, 19.4], [1.568, 7.639, 23.136], [0.48, 9.016, 16.384], [1.699, 6.906, 19.47], [8.57, 3.866, 21.751], [3.175, 8.437, 16.324], [8.14, 9.085, 15.304], [1.181, 5.811, 17.967], [7.113, 8.776, 16.865], [5.077, 1.14, 21.556], [8.569, 6.394, 21.55], [3.316, 8.787, 23.567], [5.545, 10.111, 17.58], [6.372, 7.673, 19.015], [10.088, 0.368, 14.175], [7.135, 3.853, 18.165], [1.569, 2.392, 23.141], [8.606, 6.53, 19.41], [5.068, 7.64, 23.139], [1.659, 8.719, 18.494], [5.126, 4.692, 17.94], [10.321, 4.978, 22.033], [3.32, 6.344, 23.509], [1.574, 6.388, 21.551], [10.317, 8.788, 23.564], [3.319, 10.225, 22.038], [8.364, 9.989, 13.476], [6.818, 6.348, 23.508], [6.819, 8.789, 23.565], [8.57, 1.146, 21.556], [1.969, 1.099, 19.157], [1.571, 3.859, 21.747], [6.829, 10.159, 20.004], [3.32, 3.539, 23.564], [3.32, 4.977, 22.034], [8.568, 7.644, 23.135], [5.071, 2.394, 23.138], [3.322, 1.097, 23.508], [8.253, 1.086, 19.417], [1.565, 1.139, 21.558], [8.649, 7.798, 17.744], [3.887, 6.589, 14.456], [6.819, 10.231, 22.04], [10.45, 4.166, 18.192], [10.417, 0.26, 19.589], [3.204, 5.162, 19.745], [8.57, 2.393, 23.142], [3.426, 10.398, 19.914], [8.942, 2.842, 18.759], [6.824, 1.099, 23.516], [6.911, 5.192, 19.895], [10.143, 5.22, 19.973], [10.071, 9.172, 18.211], [8.962, 1.777, 15.69], [3.087, 3.961, 18.151], [9.812, 4.971, 13.171], [2.271, 10.095, 13.888], [6.796, 2.863, 16.528], [1.627, 3.406, 9.529], [4.648, 4.63, 15.305], [5.663, 7.583, 16.229], [10.329, 3.431, 12.407], [4.267, 2.63, 10.891], [8.448, 10.427, 17.789], [0.41, 5.137, 14.728], [10.166, 7.285, 15.215], [2.895, 5.816, 12.516]]}, "structure_after_r2SCAN": {"cell_angstrom": [10.5, 10.5, 29.0], "elements": "O O O O O O Si Si O Si Si O Si Si O O O Si O O O O O Si O Si O O O O O O Si O O Si Si Si O Si O O O O Si O O O Si O O Si Si Si O Si O O O Si O Si O O O Si O O O Si O O O Hf O Hf O O Hf O O O O O Hf Hf O O O O O O Hf O Hf O O O O Hf O O O O O O Hf Hf Hf Hf O O Hf O O O Hf Hf O O O Hf O O O Hf Hf Hf O Hf O O O Hf Hf O O Hf O O O O O Hf Na Ga Ga O O Na Na O O Na O O Na Na", "tags": "01001011010111000000111110000110010111011001010100001110001000111111111121122112221212221211211211112221111212112222212221212222212112111211211111111111111111", "positions_angstrom": [[6.141, 8.973, 7.729], [0.0, 6.48, 12.448], [9.391, 1.949, 9.488], [10.166, 5.298, 6.682], [1.009, 7.803, 10.331], [6.963, 2.756, 8.841], [8.31, 3.188, 9.622], [0.819, 10.469, 13.178], [1.742, 6.793, 5.91], [4.661, 8.589, 10.75], [8.683, 5.002, 7.289], [6.011, 3.039, 13.232], [6.898, 4.053, 12.284], [1.998, 9.151, 16.882], [5.403, 3.307, 6.883], [3.148, 7.397, 8.087], [1.824, 9.548, 8.412], [3.17, 6.574, 6.683], [3.683, 3.306, 8.861], [4.172, 9.455, 9.478], [6.239, 8.868, 10.951], [4.791, 1.722, 15.275], [9.001, 7.921, 10.723], [1.3, 2.776, 12.538], [4.447, 6.962, 10.656], [0.199, 6.823, 6.433], [8.494, 9.266, 7.005], [4.538, 7.1, 5.954], [6.724, 8.22, 5.433], [4.554, 0.837, 12.884], [2.587, 4.064, 16.279], [7.877, 6.436, 7.067], [0.592, 8.653, 8.999], [2.364, 3.545, 11.657], [10.077, 9.801, 9.482], [9.01, 0.391, 10.018], [10.406, 7.782, 11.536], [4.368, 7.778, 15.203], [7.638, 0.006, 9.243], [7.485, 7.851, 11.3], [0.102, 3.151, 16.329], [3.407, 5.007, 6.934], [8.854, 4.558, 8.862], [1.695, 2.811, 14.147], [5.357, 8.448, 6.372], [7.921, 4.922, 13.178], [4.016, 9.436, 6.714], [7.735, 8.139, 12.858], [8.147, 7.855, 6.223], [7.968, 3.675, 6.603], [6.979, 1.038, 6.895], [7.304, 10.127, 7.716], [3.778, 9.945, 13.29], [5.571, 5.83, 10.285], [4.693, 9.174, 14.369], [4.506, 4.257, 7.85], [0.11, 7.644, 7.835], [5.345, 5.358, 8.763], [8.691, 0.273, 11.579], [3.329, 9.028, 8.162], [9.567, 7.525, 5.455], [6.842, 2.643, 7.231], [7.81, 3.359, 11.136], [7.003, 0.784, 14.042], [3.693, 9.056, 11.95], [5.62, 1.598, 13.891], [5.583, 4.677, 11.452], [2.096, 0.232, 17.272], [7.024, 6.481, 10.556], [1.241, 3.807, 15.349], [0.177, 9.072, 12.53], [1.187, 1.158, 12.138], [10.335, 3.438, 23.493], [5.31, 1.521, 17.182], [10.233, 7.692, 19.644], [10.333, 10.128, 21.968], [5.083, 9.01, 21.68], [6.534, 1.975, 18.895], [5.082, 5.998, 19.31], [5.083, 6.288, 21.481], [5.084, 3.758, 21.671], [6.831, 3.439, 23.49], [3.753, 2.115, 18.253], [8.583, 9.013, 21.675], [5.096, 9.186, 19.339], [6.833, 4.877, 21.961], [10.336, 6.244, 23.433], [10.331, 0.995, 23.444], [1.465, 2.927, 18.874], [1.582, 9.008, 21.676], [8.636, 5.126, 17.764], [3.774, 7.55, 19.34], [1.582, 7.536, 23.064], [0.497, 8.914, 16.303], [1.693, 6.787, 19.399], [8.584, 3.763, 21.679], [3.204, 8.341, 16.262], [8.166, 9.065, 15.267], [1.204, 5.701, 17.892], [7.134, 8.705, 16.802], [5.091, 1.037, 21.484], [8.583, 6.291, 21.478], [3.33, 8.684, 23.495], [5.556, 10.031, 17.526], [6.381, 7.564, 18.95], [10.084, 0.361, 14.142], [7.16, 3.749, 18.097], [1.583, 2.289, 23.069], [8.615, 6.437, 19.334], [5.082, 7.537, 23.067], [1.664, 8.581, 18.409], [5.136, 4.585, 17.862], [10.335, 4.875, 21.961], [3.334, 6.242, 23.437], [1.588, 6.286, 21.479], [10.331, 8.686, 23.492], [3.333, 10.122, 21.966], [8.361, 9.978, 13.442], [6.832, 6.245, 23.436], [6.834, 8.686, 23.493], [8.584, 1.043, 21.484], [1.982, 1.001, 19.105], [1.585, 3.756, 21.675], [6.841, 10.056, 19.935], [3.334, 3.436, 23.492], [3.334, 4.874, 21.962], [8.582, 7.541, 23.063], [5.085, 2.291, 23.066], [3.336, 0.994, 23.436], [8.272, 0.984, 19.351], [1.579, 1.036, 21.486], [8.652, 7.704, 17.677], [3.914, 6.54, 14.353], [6.833, 10.129, 21.968], [10.46, 4.063, 18.112], [10.429, 0.146, 19.527], [3.216, 5.039, 19.679], [8.584, 2.29, 23.07], [3.442, 10.285, 19.843], [8.961, 2.736, 18.692], [6.838, 0.996, 23.444], [6.921, 5.087, 19.828], [10.175, 5.13, 19.899], [10.083, 9.068, 18.126], [8.938, 1.732, 15.65], [3.083, 3.866, 18.079], [9.796, 4.911, 13.132], [2.257, 10.081, 13.868], [6.824, 2.752, 16.474], [1.606, 3.362, 9.455], [4.66, 4.592, 15.251], [5.695, 7.52, 16.128], [10.303, 3.378, 12.354], [4.248, 2.595, 10.868], [8.459, 10.329, 17.729], [0.43, 5.071, 14.666], [10.215, 7.285, 14.978], [2.879, 5.77, 12.447]]}, "run_times": ["melt and quench of 2 cells with the learned potential PET-MAD, 64 runs (158 atoms): 2,685 to 6,241 s each on 4 vCPUs (AMD EPYC, Intel Xeon).", "r²SCAN relaxation, 125 runs (158 atoms): 138 to 780 s each on 16 vCPUs (AMD EPYC, Intel Xeon).", "HSE06 single point, 4 runs (158 atoms): 514 to 1,085 s each on 16 vCPUs (AMD EPYC, Intel Xeon)."]}